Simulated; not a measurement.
{"film": "amorphous Ga–Zn oxide (Ga:Zn = 2:1)", "defect": "one added H", "series": "Added H atoms in amorphous Ga–Zn oxide (Ga:Zn = 2:1), from site to site", "method": "Plane-wave PAW DFT in our DFT code, at the one k-point (¼, ¼, ¼) and at the film's own fixed lattice. r²SCAN found the structures, with the middle of a smooth cutoff at 330 eV in the searches and then at 540 eV. HSE06, DD-PBE0 and HISS are single points at those structures, at 510 eV. DD-PBE0 has 1/ε∞ = 0.313 of exact exchange, by the film's calculated ε∞, and HISS is a double range-separated hybrid. An even number of electrons was relaxed without spin, and then tested for a lower magnetic state in r²SCAN, but in the hybrids only at saddles with a narrow gap. \"HSE06, relaxed\" is no single point, but has each structure converged again in HSE06. At each charge DFT relaxed starting structures about the site, and for a full shell that stayed there a learned potential proposed more. The lowest form at the site was taken, which needn't be the lowest in the cell. Where hops were searched, it then settled, step by step, into any lower minimum that it reaches with its electrons kept, either over less than 0.2 eV or, if that minimum is no hop away, by a way no higher than its lowest hop. Values are for the settled form unless they say otherwise. H was searched throughout one sphere, of radius 3.5 Å about an O, so its forms lie at different places. At +1 it's a hydroxyl. At −1 it was searched as H⁻ on metal, and separately as a hydroxyl beside two electrons that metals trap within 4.2 Å of the H, and a level takes the lower of those in each method unless it says otherwise. That second search mostly began by drawing two metals together as the O between them made way. It had no learned potential, hops or settling, so how fast its form arises is unknown, and charge 0 wasn't started from it. A formation energy has the Fermi level at the conduction edge, counts O from ½O₂ and H from ½H₂ at rest, and has Kumagai and Oba's correction for a charge's images. A level (q/q′) is the Fermi level at which those charges tie. Levels are counted from the same method's conduction edge in the perfect cell, with its atoms at rest, so a negative one is in the gap and a positive one in the band. That edge is at Γ, from a 2×2×2 mesh. Electrons that spread over more than a quarter of the atoms are the band's, and give no value. Atoms' shares and charges, lengths and harmonic wavenumbers are r²SCAN's. A free energy adds the ideal gas and three modes for each atom that comes or goes, and no other change in the film's vibrations or edges. To see whether the glass itself had relaxed, each full shell's form was undone, with any missing O put back in the best of up to 25 holes. A form one hop away wasn't, and may include such a gain. It's the end of one of the lowest few hops, and others may end lower. In, Ga and Zn count as bonded to O within 2.65, 2.35 and 2.5 Å, and to H within 2.45, 2.2 and 2.25. A bond to O is broken or made if it passes that by 0.15 Å on both sides. Coordinates are in Å from the O, the vacant site, the H or the middle of two H.", "film's_making": "The film is modelled by 8 cubic, periodic and stoichiometric cells of 168 atoms, with no surface and no hydrogen of their own. A learned potential cooled each from a melt, at 10 K/ps from 1,900 to 700 K, at no pressure. r²SCAN relaxed the cells to zero pressure, though a cube keeps a shear stress of about 1 GPa, and aged them: it put a vacancy (neutral, and +2) or a proton at each O, or a hydride beside each metal atom, relaxed, undid that and relaxed again, and kept any form that was over 0.04 eV lower with no O–O or metal–metal bond. A wider search can still find lower ones. A sputtered or ALD film isn't made so, and its structure may differ.", "known_errors": "At 34 sites r²SCAN's search was repeated with twice the effort and another seed. Of their 60 forms, 49 kept their energy within 0.05 eV. Seven came out lower, by up to 0.4 eV (about 30% of r²SCAN's gap), and four higher, by up to 0.75. Forms in five compositions were relaxed again in cells eight times as large, in r²SCAN at the lower cutoff and with no new search. Some bare vacancies then gave their electrons to the band, and fell by 0.4 to 1.5 eV (30% of r²SCAN's gap or more), so the small cell can hold forms that a film wouldn't. They were all three neutral ones whose filled level lay within 0.3 eV of the conduction edge, three of 13 from there to 0.7, and seven of nine at +1 within 0.6, but none of 13 deeper forms. With electrons kept at the defect, 39 levels moved by 0.05 eV (root mean square; 4% of that gap), and 81 formation energies by 0.06, but 20 others, in which more than five atoms move over 0.5 Å, by 0.18 (15%). At the same structures, 16 r²SCAN levels differed in VASP by 0.04 eV, and 40 formation energies by 0.07 (root mean squares; 3 and 5% of the gap). From each method's conduction edge, 29 levels lay on average 0.57 eV higher in r²SCAN than in the RPA with G₀W₀'s edge, and 0.40 higher in HSE06 (19 and 14% of G₀W₀'s gap). DD-PBE0's and HISS's differed from the RPA's by 2 and 5% of it (root mean squares), though their gaps are 17% wider. Those tests were made before the hydroxyl was searched at −1. With about twice the starts its energy stayed within 0.05 eV at 17 of 24 sites, fell at six, by up to 0.3 eV (about 25% of r²SCAN's gap), and rose at one, by 0.4. A site then also starts from the whole cell's other minima, which lowered about one in eight, by a median of 0.3 eV and up to 1.2. Others may be missed by as much. In cells eight times as large, 20 forms with two electrons trapped beside one H were relaxed again too. Five of the nine whose filled level lay over r²SCAN's conduction edge or within 0.3 eV of it gave them to the band, but none of 11 deeper ones. With their electrons kept, their levels moved by 0.05 eV (root mean square; 3% of r²SCAN's gap). With the hydroxyl, 13 r²SCAN levels differed in VASP by 0.02 eV (2% of the gap), and 11 lay on average 0.57 eV over the RPA's, HSE06's 0.36 over, DD-PBE0's 0.04 under and HISS's 0.06 over (19, 12, 1 and 2% of G₀W₀'s gap). The correction for images puts its whole charge at the H, which by a model of two point charges lowers its level by about 0.02 eV.", "lab_check": "We found no measured thermodynamic level or formation energy of this defect in an amorphous film, so those and their trends with composition are unchecked. r²SCAN and HSE06 make H a shallow donor in crystalline ZnO, In₂O₃ and β-Ga₂O₃, as H or muonium is observed to be, while DD-PBE0 and HISS put its (+1/−1) level 0.3 eV under β-Ga₂O₃'s conduction edge. In dense amorphous InGaZnO₄ each method makes the lowest H⁺ stabler than the lowest H⁻ up to the conduction edge, in all eight cells, and in HSE06 no neutral atom was stable at any of 58 sites, as measured carriers and muons imply. A hydroxyl beside two trapped electrons, which was searched after that check, is stabler than the cell's lowest H⁺ at the edge in one of them in DD-PBE0 and HISS, and in none in r²SCAN or HSE06. With no bar set, H⁻'s filled level there (at the 50 or so sites where it stood out from the valence band) was on average 27% shallower in HSE06 than a measured state that grows with H but may be OH's, and 3 to 6% deeper in HISS and DD-PBE0. Five of hydrogen's harmonic wavenumbers in crystalline ZnO and In₂O₃ were 5.3% from measured ones in r²SCAN (root mean square, with the stretches' anharmonicity taken out), which just misses our bar of 5%. HSE06's gap of amorphous InGaZnO₄ is 21% under measured ones, and DD-PBE0's and HISS's are 8 to 9% over.", "cell": {"atoms": "Ga48 Zn24 O96", "side_Å": 12.83, "film's_density_g/cm³": 5.08}, "site": "cell 1, site 96, an O that was chosen at random, apart from its cell's others", "cell's_gap_eV": {"r²SCAN": 2.09, "HSE06": 3.31, "DD-PBE0": 4.66, "HISS": 4.27, "HSE06, relaxed": 3.34}, "calculated_static_permittivity_in_the_correction": 10.4, "charges": [{"charge": "+1", "starting_structures": "54, of which 14 went to another place or bonding", "hydrogen_is": "a hydroxyl", "hydrogen": [{"nearest_O_Å": 1.008, "next_O_Å": 1.6, "between_those_O_Å": 2.61, "nearest_O's_metals": "Ga at 1.84 Å (4 O), Ga at 1.93 Å (5 O)", "Bader_charge_e": 0.63}], "from_the_chosen_site_Å": 3.1, "film's_change": {"furthest_move": "Zn by 0.86 Å", "move_over_0.5_Å": "2 Zn and 1 O", "bonds_broken": "2 Zn–O", "bonds_made": "1 Zn–O"}, "atoms_within_3.5_Å_xyz": "H 0.00 0.00 0.00; O 0.65 -0.46 0.61; O -1.08 0.81 -0.87; Ga 2.22 -0.69 -0.31; O -1.79 -0.81 1.38; Ga -0.13 -0.68 2.36; Ga -2.32 0.74 0.52; Ga -0.27 2.44 -1.02; O 1.57 -1.25 -1.89; Zn -1.67 -2.25 0.12; Zn -0.28 -1.34 -2.59; O 0.49 3.11 0.55; O 0.05 1.12 3.00; O 3.20 0.91 -0.08; O -1.09 -2.72 -1.59; O 1.32 2.27 -2.08; O -2.04 2.30 1.46; Ga -0.36 2.72 2.15", "H's_wavenumbers_cm⁻¹": [2830, 1371, 949], "formation_energy_eV": {"r²SCAN": 0.05, "HSE06": 0.31, "DD-PBE0": 0.81, "HISS": 0.59, "HSE06, relaxed": 0.33}, "of_which_the_images'_correction_in_r²SCAN_eV": 0.12}, {"charge": "0", "searched_without": "any start from the hydroxyl beside trapped electrons, which with one electron may be a form too, and the lowest", "starting_structures": "2, of which 1 trapped their charge elsewhere in the film and 1 gave electrons to the conduction band", "no_form": "r²SCAN found none here, and the hybrids weren't tried."}, {"charge": "−1", "searched_as": "H⁻ on metal", "starting_structures": "45, of which 3 went to another place or bonding and 1 gave electrons to the conduction band", "hydrogen_is": "H on metal", "hydrogen": [{"nearest_O_Å": 2.492, "its_metals": "Ga at 1.58 Å (4 O), Zn at 1.90 Å (3 O)", "Bader_charge_e": -0.42}], "from_the_chosen_site_Å": 3.37, "film's_change": {"furthest_move": "O by 1.89 Å", "move_over_0.5_Å": "3 O and 1 Ga", "bonds_broken": "1 Ga–O and 1 Zn–O", "bonds_made": "2 Ga–O and 1 Zn–O"}, "atoms_within_3.5_Å_xyz": "H 0.00 0.00 0.00; Ga 0.01 -0.23 -1.57; Zn 1.70 -0.63 0.56; O 1.75 1.00 1.46; O -1.88 -0.34 -1.84; O 2.33 -0.35 -1.27; O 0.32 -2.03 -2.06; O -2.55 -0.80 1.17; Ga 0.44 1.97 2.28; O 0.36 1.11 -2.85; O 1.73 -2.60 0.57; O -0.89 0.84 2.95; Ga -3.22 -0.60 -0.51; O -0.26 3.22 1.17", "H's_wavenumbers_cm⁻¹": [1812, 1014, 558], "formation_energy_eV": {"r²SCAN": 0.24, "HSE06": 0.04, "DD-PBE0": -0.53, "HISS": -0.36, "HSE06, relaxed": 0.02}, "of_which_the_images'_correction_in_r²SCAN_eV": 0.11, "to_add_for_a_free_energy_eV": {"for its H, against 0.05 bar of H₂": {"100 °C": 0.32}}}, {"charge": "−1", "searched_as": "a hydroxyl beside two trapped electrons", "starting_structures": "89, of which 11 went to another place or bonding, 1 gave electrons to the conduction band and 2 trapped their charge elsewhere in the film", "hydrogen_is": "a hydroxyl", "hydrogen": [{"nearest_O_Å": 0.972, "next_O_Å": 2.18, "between_those_O_Å": 3.06, "nearest_O's_metals": "Ga at 1.88 Å (5 O), Zn at 2.01 Å (5 O)", "Bader_charge_e": 0.6}], "trapped_electrons": {"of_the_highest_filled_level": "Ga with 3 O has 25% (and gains 0.78 e), Ga with 3 O has 14% (and gains 0.41 e)", "closest_of_those_metals": "Ga–Ga at 2.44 Å, against 5.46 in the perfect film"}, "from_the_chosen_site_Å": 3.14, "film's_change": {"furthest_move": "Ga by 2.25 Å", "move_over_0.5_Å": "2 Ga and 1 Zn", "bonds_broken": "4 Ga–O and 2 Zn–O", "bonds_made": "2 Ga–O and 1 Zn–O"}, "atoms_within_3.5_Å_xyz": "H 0.00 0.00 0.00; O -0.24 -0.66 0.68; O -0.35 1.92 -0.96; O 2.23 -0.28 -0.03; Ga 1.29 -1.71 1.01; Zn -1.33 0.34 2.04; Zn -1.79 0.85 -1.88; O -2.87 0.18 0.63; O 0.84 -0.31 -2.82; O -2.16 -1.14 -1.84; Ga 2.82 1.28 0.71; Ga 2.54 -0.22 -1.90; O -0.81 2.42 1.99; Ga -1.03 3.13 0.26; Ga -3.02 -1.46 -0.25; O 1.99 1.56 2.36", "H's_wavenumbers_cm⁻¹": [3624, 1015, 721], "trapped_electrons'_Kohn–Sham_level_eV": {"r²SCAN": -1.17, "HSE06": -1.97, "DD-PBE0": -3.17, "HISS": -2.65, "HSE06, relaxed": -1.97}, "formation_energy_eV": {"r²SCAN": 0.41, "HSE06": 0.17, "DD-PBE0": -0.35, "HISS": -0.12, "HSE06, relaxed": 0.15}, "of_which_the_images'_correction_in_r²SCAN_eV": 0.16, "to_add_for_a_free_energy_eV": {"for its H, against 0.05 bar of H₂": {"100 °C": 0.45}}, "relaxed_at_+1,_in_r²SCAN_at_the_lower_cutoff": {"over_the_form_given_at_+1_eV": 1.24, "film's_furthest_atom_from_its_first_place_Å": 1.9}}], "level_(+1/−1)_from_the_conduction_edge_eV": {"r²SCAN": 0.09, "HSE06": -0.13, "DD-PBE0": -0.67, "HISS": -0.48, "HSE06, relaxed": -0.16}, "that_level_with_each_form_at_−1_eV": {"searched as H⁻ on metal": {"r²SCAN": 0.09, "HSE06": -0.13, "DD-PBE0": -0.67, "HISS": -0.48, "HSE06, relaxed": -0.16}, "searched as a hydroxyl beside two trapped electrons": {"r²SCAN": 0.18, "HSE06": -0.07, "DD-PBE0": -0.58, "HISS": -0.35, "HSE06, relaxed": -0.09}}, "stable_charge_at_the_conduction_edge,_before_any_hop": {"r²SCAN": "+1", "HSE06": "−1", "DD-PBE0": "−1", "HISS": "−1", "HSE06, relaxed": "−1"}, "those_methods_agree_on_it": false, "notes": ["At charge +1, the film doesn't go back once the defect is undone, but in r²SCAN stays 0.09 eV over where it began.", "In the first form at −1, the film doesn't go back once the defect is undone, but in r²SCAN stays 0.56 eV over where it began."], "note_on_the_runs": "A run of rough relaxations has up to four, with the time of all and the steps of the longest.", "run_times": ["rough r²SCAN relaxations of a search, in our DFT code, 28 runs (168 to 169 atoms): 95 to 935 s each on 4 vCPUs (AMD EPYC, Intel Xeon).", "relaxations with a learned potential, and not DFT, 2 runs (169 atoms): 5 to 6 s each on one shared H100.", "rough r²SCAN relaxations of a search, in our DFT code, 27 runs (168 to 169 atoms): 9 to 49 s each on one H100.", "r²SCAN relaxation and single point, in our DFT code, 4 runs (168 to 169 atoms): 12 to 19 s each on one H100.", "single points in HSE06, DD-PBE0, HISS, with the search for lower states, in our DFT code, 3 runs (169 atoms): 37 to 54 s each on one H100.", "HSE06 relaxation and single point, in our DFT code, 3 runs (169 atoms): 21 to 40 s each on one H100.", "r²SCAN force constants by finite differences, in our DFT code, 3 runs (169 atoms): 302 to 741 s each on 8 vCPUs (AMD EPYC 9755).", "rough r²SCAN relaxations of a search, in our DFT code (169 atoms): 271 s on 8 vCPUs (AMD EPYC 9755).", "r²SCAN relaxation and single point, in our DFT code (169 atoms): 324 s on 8 vCPUs (AMD EPYC 9755).", "the molecule H₂ in each method, in our DFT code (2 atoms): 56 s on one H200.", "rough r²SCAN relaxations of a search, in our DFT code (168 atoms): 7 s on one H200.", "r²SCAN relaxation and single point, in our DFT code (168 atoms): 11 s on one H200.", "single points in HSE06, DD-PBE0, HISS, with the search for lower states, in our DFT code (168 atoms): 36 s on one H200.", "HSE06 relaxation and single point, in our DFT code (168 atoms): 18 s on one H200.", "single points in r²SCAN, HSE06, DD-PBE0, HISS, with the search for lower states, in our DFT code (168 atoms): 130 s on one H200.", "single points in HSE06, with the search for lower states, in our DFT code (168 atoms): 34 s on one H200."]}